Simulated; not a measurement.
{"formula": "Al8SbAs7", "space_group": "F-43m", "property": "a dopant's or impurity's charge states, levels and formation energy", "of": {"defect": "P on Al's site", "site": ["Al", "16e", 0.13, 0.13, 0.13]}, "series": ["Guests on Al's site in Al8SbAs7 (F-43m)", "P on Al's site in different crystals"], "results": {"r²SCAN": {"method": {"name": "r²SCAN supercell at one k-point, searched from several starting structures in PBEsol, corrected for its size, and set against HSE06's band edges, with the energies of the states that are stable or nearly so from a larger supercell of 128 atoms at four k-points", "program": "VASP 6.6.1 for the supercells and the alignment of the band edges, and our DFT code for the host's permittivities, gap in HSE06 and competing phases, with our own scripts for the search, the relaxations and the size correction", "known_error": "As it's run here, against 16 measured levels of s and p elements on a site (12 in Si or Ge), this method was 0.09 eV off on average, or 7% of the gap (34% at worst), where guessing mid-gap is 31% off. That passed our mark. It gave no value for 2 more. The tests of the method as it's run here weren't blind: the calculation, and our rules for which values count, were refined after results on those cases had been seen, though nothing was fitted to them. Formation energies were checked only for 8 interstitial 3d metals in Si, and were 0.43 eV (16%) from measured ones on average, and mostly too low.", "formation_energies": "They are VASP's, all raised by 0.01 eV, which is our DFT code's difference from it on single points at a charge of +1, each with its own elements. That is because VASP's PAW files here are lighter."}, "values": {"host_band_gap_in_HSE06_eV": 1.65, "stable_charges": [2, 1, 0], "transition_levels": [{"charges": "+2/+1", "above_valence_band_eV": 0.64, "below_conduction_band_eV": 1.01}, {"charges": "+1/0", "above_valence_band_eV": 1.06, "below_conduction_band_eV": 0.59}], "formation_energy_with_fermi_level_at_valence_band_top_eV": {"+2": 1.45, "+1": 2.1, "0": 3.16, "-1": 5.11, "-2": 7.1}, "formation_energy_with_fermi_level_in_mid_gap_eV": 2.92, "growth_for_these_energies": {"favours_the_defect": "most", "chemical_potentials_from_elements_at_0_K_eV": {"P": -0.95, "Al": -0.54}, "in_equilibrium_with": ["the phases into which the crystal would decompose, in its place", "elemental Sb", "solid AlSb from the Materials Project", "solid AlP from the Materials Project"]}, "unpaired_electrons": {"+2": 0, "+1": 1, "0": 0}, "capture_of_a_carrier": {"check_of_the_relaxation_energy": {"method": "r²SCAN in VASP, on its own structures, corrected for each cell's size", "in_the_first_supercell_at_one_k_point_eV": 0.24, "in_128_atoms_with_four_k_points_eV": 0.23}, "charge_before": 2, "captures": "electron", "zero_phonon_line_eV": 1.01, "relaxation_energy_eV": 0.24, "mean_phonon_energy_meV": 28, "huang_rhys_factor": 8.7, "classical_barrier_to_nonradiative_capture_eV": 0.62, "emission_peak_if_radiative_eV": 0.77, "emission_width_at_300_K_eV": 0.27}}, "bader_charges": {"method": "Bader's partition of r²SCAN's density in our DFT code, on VASP's structures and spins, in units of e. They are usually much smaller than formal charges.", "by_the_cell's_charge": {"+2": {"guest": -0.23, "atom_that_it_replaces": 2.07, "nearest_neighbours": [{"element": "Sb", "count": 1, "mean_charge": -1.03, "in_the_perfect_crystal": -1.97}, {"element": "As", "count": 3, "mean_charge": -1.24, "in_the_perfect_crystal": -2.09}]}, "+1": {"guest": -0.16, "atom_that_it_replaces": 2.07, "nearest_neighbours": [{"element": "Sb", "count": 1, "mean_charge": -1.15, "in_the_perfect_crystal": -1.97}, {"element": "As", "count": 3, "mean_charge": -1.42, "in_the_perfect_crystal": -2.09}]}, "0": {"guest": -0.09, "atom_that_it_replaces": 2.07, "nearest_neighbours": [{"element": "Sb", "count": 1, "mean_charge": -1.25, "in_the_perfect_crystal": -1.97}, {"element": "As", "count": 3, "mean_charge": -1.6, "in_the_perfect_crystal": -2.09}]}}}, "second_code": {"method": "Our DFT code repeated the stable states in r²SCAN as single points on VASP's structures and spins, with its own PAW files and its own energies of the elements. It then searched each for a lower electronic state, with the spin free and the atoms held. The structures, the band edges, any change in a larger supercell and any hydrogen-like estimate are taken from the first calculation, so those aren't checked.", "levels_above_valence_band": {"(+2/+1)": {"VASP_eV": 0.64, "dft_eV": 0.66, "difference_as_percent_of_the_gap": 1.0}, "(+1/0)": {"VASP_eV": 1.06, "dft_eV": 1.07, "difference_as_percent_of_the_gap": 0.4}}, "formation_energy_from_the_elements_in_mid_gap": {"VASP_eV": 2.51, "dft_eV": 2.52, "difference_as_percent": 0.4}, "search_by_charge": {"+2": "It found no state more than 0.05 eV lower.", "+1": "It found no state more than 0.05 eV lower.", "0": "It found no state more than 0.05 eV lower."}}, "g0w0": {"method": "Our DFT code ran G₀W₀ from r²SCAN, without spin–orbit coupling, on the host's own cell, with a k-mesh of 2×2×2, and on the defect's closed shells, with the supercell's 64 sites and one k-point. A closed shell's quasiparticle gives the level with the atoms held, and our own code corrects that for the cell's size, taking its charge as a point. VASP's energy of the relaxation that follows is added where an electron leaves, and subtracted where one arrives. A level that takes several electrons at once is the mean of its steps. These levels weren't converged in the cell's size or checked against measurements, and a d or f level can depend strongly on the functional from which G₀W₀ starts.", "host's_gap_eV": 1.96, "levels": {"(+2/+1)": {"r²SCAN's_level_as_percent_of_HSE06's_gap": 39, "G₀W₀'s_level_above_its_valence_band_eV": 0.79, "as_percent_of_its_gap": 40, "steps": [{"from_charge": 2, "to_charge": 1, "G₀W₀'s_level_with_the_atoms_held_eV": 1.06, "r²SCAN's_relaxation_energy_eV": 0.24, "change_in_a_larger_supercell_eV": -0.03}]}, "(+1/0)": {"r²SCAN's_level_as_percent_of_HSE06's_gap": 64, "G₀W₀'s_level_above_its_valence_band_eV": 1.16, "as_percent_of_its_gap": 59, "steps": [{"from_charge": 0, "to_charge": 1, "G₀W₀'s_level_with_the_atoms_held_eV": 1.01, "r²SCAN's_relaxation_energy_eV": 0.17, "change_in_a_larger_supercell_eV": -0.01}]}}}}, "HSE06": {"method": {"name": "HSE06 supercell at one k-point, with the atoms relaxed from where r²SCAN left them after a search in PBEsol, and corrected for its size, with r²SCAN's changes of energy in a larger supercell of 128 atoms at four k-points", "program": "Our DFT code, after the semilocal runs in VASP 6.6.1, with our own scripts for the search, the relaxations and the size correction", "known_error": "As it's run here, against 18 measured levels of s and p elements on a site (13 in Si or Ge), this method was 0.08 eV off on average, or 9% of the gap (36% at worst), and mostly too high, where guessing mid-gap is 32% off. That passed our mark. The tests of the method as it's run here weren't blind: the calculation, and our rules for which values count, were refined after results on those cases had been seen, though nothing was fitted to them."}, "values": {"host_band_gap_eV": 1.66, "stable_charges": [2, 1, 0], "transition_levels": [{"charges": "+2/+1", "above_valence_band_eV": 0.7, "below_conduction_band_eV": 0.96}, {"charges": "+1/0", "above_valence_band_eV": 1.06, "below_conduction_band_eV": 0.6}], "capture_of_a_carrier": {"check_of_the_relaxation_energy": {"method": "r²SCAN in VASP, on its own structures, corrected for each cell's size", "in_the_first_supercell_at_one_k_point_eV": 0.24, "in_128_atoms_with_four_k_points_eV": 0.23}, "charge_before": 2, "captures": "electron", "zero_phonon_line_eV": 0.96, "relaxation_energy_eV": 0.23, "mean_phonon_energy_meV": 31, "huang_rhys_factor": 7.5, "classical_barrier_to_nonradiative_capture_eV": 0.58, "emission_peak_if_radiative_eV": 0.73, "emission_width_at_300_K_eV": 0.27}}}, "DD-RSH-CAM": {"method": {"name": "DD-RSH-CAM supercell at one k-point, with the atoms relaxed from where r²SCAN left them after a search in PBEsol, and corrected for its size, with r²SCAN's changes of energy in a larger supercell of 128 atoms at four k-points", "program": "Our DFT code, after the semilocal runs in VASP 6.6.1, with our own scripts for the search, the relaxations and the size correction", "known_error": "As it's run here, against 16 measured levels of s and p elements on a site (13 in Si or Ge), this method was 0.10 eV off on average, or 10% of the gap (42% at worst), and mostly too high, where guessing mid-gap is 31% off. That passed our mark. It gave no value for 2 more. The tests of the method as it's run here weren't blind: the calculation, and our rules for which values count, were refined after results on those cases had been seen, though nothing was fitted to them."}, "values": {"host_band_gap_eV": 1.78, "stable_charges": [2, 1, 0], "transition_levels": [{"charges": "+2/+1", "above_valence_band_eV": 0.75, "below_conduction_band_eV": 1.03}, {"charges": "+1/0", "above_valence_band_eV": 1.11, "below_conduction_band_eV": 0.67}], "capture_of_a_carrier": {"check_of_the_relaxation_energy": {"method": "r²SCAN in VASP, on its own structures, corrected for each cell's size", "in_the_first_supercell_at_one_k_point_eV": 0.24, "in_128_atoms_with_four_k_points_eV": 0.23}, "charge_before": 2, "captures": "electron", "zero_phonon_line_eV": 1.03, "relaxation_energy_eV": 0.22, "mean_phonon_energy_meV": 31, "huang_rhys_factor": 7.1, "classical_barrier_to_nonradiative_capture_eV": 0.75, "emission_peak_if_radiative_eV": 0.81, "emission_width_at_300_K_eV": 0.26}}}}, "agreement": "The functionals r²SCAN, HSE06 and DD-RSH-CAM agree that this defect can turn positive (a donor level), and that it is stable at a charge of +2, +1 and 0. A level counts here however deep it is, and needn't dope the crystal. Of the levels that can be compared, (+2/+1) differs most: r²SCAN, HSE06 and DD-RSH-CAM put it 39%, 42% and 42% of the way up their gaps, and differ by 3% of the gap. These results aren't independent: the hybrids start from r²SCAN's structures and spins, or from each other's, and try no other charge, and r²SCAN takes HSE06's band edges.", "formation_energy_from_the_elements_in_mid_gap": {"about": "The guest comes from its element at 0 K, and any atom that it replaces returns to its own, so no compound limits their chemical potentials. The Fermi level is in the middle of HSE06's gap, and each method has its own lowest charge there. The elements have r²SCAN's structures and magnetic orders in each method, but for weak moments and moves worth under 0.05 eV, and any change that r²SCAN found in a larger supercell is added in each. Unless it's noted otherwise, the r²SCAN and rev-vdW-DF2 values are VASP's, shifted by our DFT code's difference from it on single points in r²SCAN. The HSE06 value comes from the same code and supercells as its levels, with no dispersion forces. The rev-vdW-DF2 value comes from single points in VASP on r²SCAN's structures and spins, at each charge within 0.5 eV of the lowest in r²SCAN. HSE06's and rev-vdW-DF2's formation energies haven't been checked against measurements.", "r²SCAN": {"program": "VASP, shifted towards our DFT code", "charge": 1, "energy_eV": 2.52}, "HSE06": {"program": "our DFT code", "charge": 1, "energy_eV": 2.59, "by_charge_with_fermi_level_at_valence_band_top_eV": {"+2": 1.06, "+1": 1.76, "0": 2.82}}, "rev-vdW-DF2": {"program": "VASP, shifted towards our DFT code", "charge": 1, "energy_eV": 2.23}, "agreement": {"on_the_sign": "they agree", "spread_eV": 0.36, "spread_as_percent_of_the_mean_size": 15}}, "explaining_quantities": {"about": "These are for the first supercell, and the charges that came out stable, except those whose energy is only an estimate. Each functional relaxes from the last one's structure, and stops once it's predicted to gain under 8 meV more (16 in r²SCAN, after its first step), so distances may be a few hundredths of an Å off its own minimum, or still the last one's. One k-point can split bonds that should be equal, by as much as 6% for a soft centre in a narrow gap, and so a splitting of that size doesn't show a real distortion. A guest's move off its site may be false too. Orbitals are Kohn–Sham ones at the supercell's one k-point, which misses the band edges, and count from that functional's own valence-band top with no correction for the cell's charge, so they aren't transition levels. The nearest atoms needn't all be bonded.", "host_band_edges_on_r²SCAN's_structure_with_the_mean_potentials_aligned": {"r²SCAN": {"valence_band_top_eV": 0.0, "conduction_band_bottom_eV": 1.37}, "HSE06": {"valence_band_top_eV": -0.25, "conduction_band_bottom_eV": 1.4}}, "host_static_permittivity_in_r²SCAN_principal_values": [10.5, 10.5, 10.5], "r²SCAN": {"moments_and_shares": "within VASP's atomic spheres", "nearest_atoms_of_the_replaced_atom_Å": {"As": [2.46, 2.46, 2.46], "Sb": [2.59]}, "by_charge": {"+2": {"no_atom_moved_in_this_functional": true, "nearest_atoms_Å": {"As": [2.39, 2.39, 2.39], "Sb": [2.54]}, "guest_off_its_site_Å": 0.05, "largest_move_of_a_host_atom_Å": 0.1, "the_cell's_moment_μB": 0, "highest_filled_orbital": {"eV": -0.25, "percent_on_the_guest": 0}, "lowest_empty_orbital": {"eV": 0.95, "percent_on_the_guest": 23}}, "+1": {"no_atom_moved_in_this_functional": true, "nearest_atoms_Å": {"As": [2.42, 2.48, 2.48], "Sb": [2.55]}, "guest_off_its_site_Å": 0.01, "largest_move_of_a_host_atom_Å": 0.07, "the_cell's_moment_μB": 1, "moment_on_the_guest_μB": 0.11, "highest_filled_orbital": {"eV": 0.67, "percent_on_the_guest": 23}, "lowest_empty_orbital": {"eV": 1.1, "percent_on_the_guest": 22}}, "0": {"nearest_atoms_Å": {"As": [2.46, 2.57, 2.58], "Sb": [2.57]}, "guest_off_its_site_Å": 0.09, "largest_move_of_a_host_atom_Å": 0.2, "the_cell's_moment_μB": 0, "highest_filled_orbital": {"eV": 0.84, "percent_on_the_guest": 20}, "lowest_empty_orbital": {"eV": 1.75, "percent_on_the_guest": 10}}}}, "HSE06": {"moments_and_shares": "Hirshfeld's and Voronoi's, in our DFT code", "nearest_atoms_of_the_replaced_atom_Å": {"As": [2.46, 2.46, 2.46], "Sb": [2.58]}, "by_charge": {"+2": {"nearest_atoms_Å": {"As": [2.38, 2.38, 2.38], "Sb": [2.54]}, "guest_off_its_site_Å": 0.02, "largest_move_of_a_host_atom_Å": 0.09, "the_cell's_moment_μB": 0, "highest_filled_orbital": {"eV": -0.27, "percent_on_the_guest": 0}, "lowest_empty_orbital": {"eV": 1.39, "percent_on_the_guest": 13}}, "+1": {"nearest_atoms_Å": {"As": [2.41, 2.48, 2.48], "Sb": [2.55]}, "guest_off_its_site_Å": 0.03, "largest_move_of_a_host_atom_Å": 0.07, "the_cell's_moment_μB": 1, "moment_on_the_guest_μB": 0.12, "highest_filled_orbital": {"eV": 0.78, "percent_on_the_guest": 14}, "lowest_empty_orbital": {"eV": 1.47, "percent_on_the_guest": 13}}, "0": {"nearest_atoms_Å": {"As": [2.45, 2.57, 2.57], "Sb": [2.55]}, "guest_off_its_site_Å": 0.09, "largest_move_of_a_host_atom_Å": 0.19, "the_cell's_moment_μB": 0, "highest_filled_orbital": {"eV": 0.92, "percent_on_the_guest": 13}, "lowest_empty_orbital": {"eV": 2.07, "percent_on_the_guest": 6}}}}, "DD-RSH-CAM": {"moments_and_shares": "Hirshfeld's and Voronoi's, in our DFT code", "nearest_atoms_of_the_replaced_atom_Å": {"As": [2.46, 2.46, 2.46], "Sb": [2.58]}, "by_charge": {"+2": {"nearest_atoms_Å": {"As": [2.38, 2.38, 2.38], "Sb": [2.53]}, "guest_off_its_site_Å": 0.03, "largest_move_of_a_host_atom_Å": 0.1, "the_cell's_moment_μB": 0, "highest_filled_orbital": {"eV": -0.28, "percent_on_the_guest": 0}, "lowest_empty_orbital": {"eV": 1.51, "percent_on_the_guest": 13}}, "+1": {"nearest_atoms_Å": {"As": [2.41, 2.48, 2.48], "Sb": [2.54]}, "guest_off_its_site_Å": 0.02, "largest_move_of_a_host_atom_Å": 0.07, "the_cell's_moment_μB": 1, "moment_on_the_guest_μB": 0.12, "highest_filled_orbital": {"eV": 0.75, "percent_on_the_guest": 14}, "lowest_empty_orbital": {"eV": 1.6, "percent_on_the_guest": 12}}, "0": {"nearest_atoms_Å": {"As": [2.44, 2.56, 2.56], "Sb": [2.55]}, "guest_off_its_site_Å": 0.09, "largest_move_of_a_host_atom_Å": 0.19, "the_cell's_moment_μB": 0, "highest_filled_orbital": {"eV": 0.9, "percent_on_the_guest": 13}, "lowest_empty_orbital": {"eV": 2.19, "percent_on_the_guest": 6}}}}}, "structure": {"host": {"relaxed_in": "r²SCAN", "relaxed_by": "our DFT code", "cell": {"a": 11.485}, "sites": [["Al", "16e", 0.13, 0.13, 0.13], ["Al", "16e", 0.6246, 0.6246, 0.6246], ["Sb", "4a", 0, 0, 0], ["As", "4b", 0.5, 0.5, 0.5], ["As", "24g", 0.5005, 0.25, 0.25]], "starting_structure": "an ordered model of a disordered alloy, made by putting other elements into a structure from the Materials Project or the Crystallography Open Database and relaxing it with the learned potential PET-OMat"}, "defect_in_r²SCAN": {"supercell_vectors_Å": [[0.0, 11.485, 0.0], [-11.485, 0.0, 0.0], [0.0, 0.0, 11.485]], "the_16_nearest_atoms_from_the_guest_by_charge_Å": {"+2": [["As", -1.41, 1.35, 1.38], ["As", 1.35, -1.41, 1.38], ["As", 1.37, 1.37, -1.4], ["Sb", -1.49, -1.48, -1.43], ["Al", 0.09, 2.77, 2.79], ["Al", 2.77, 0.09, 2.79], ["Al", 2.79, 2.79, 0.11], ["Al", 2.84, -2.91, -0.08], ["Al", 2.85, -0.09, -2.9], ["Al", -0.09, 2.85, -2.9], ["Al", -2.91, 2.84, -0.08], ["Al", -0.1, -2.92, 2.87], ["Al", -2.92, -0.1, 2.87], ["Al", 0.07, -2.98, -2.96], ["Al", -2.98, 0.07, -2.96], ["Al", -3.0, -3.0, 0.12]], "+1": [["As", 1.35, 1.35, -1.48], ["As", -1.52, 1.43, 1.33], ["As", 1.43, -1.52, 1.34], ["Sb", -1.46, -1.47, -1.49], ["Al", 0.02, 2.77, 2.74], ["Al", 2.75, 2.75, 0.04], ["Al", 2.77, 0.02, 2.74], ["Al", -0.07, -2.93, 2.81], ["Al", -2.93, -0.06, 2.81], ["Al", 2.82, -0.1, -2.94], ["Al", -0.1, 2.82, -2.94], ["Al", 2.86, -2.96, -0.1], ["Al", -2.96, 2.86, -0.1], ["Al", -2.98, -2.98, 0.04], ["Al", -2.98, 0.05, -2.99], ["Al", 0.06, -2.98, -3.0]], "0": [["As", 1.33, 1.33, -1.59], ["Sb", -1.46, -1.45, -1.54], ["As", -1.67, 1.48, 1.28], ["As", 1.48, -1.67, 1.28], ["Al", 2.74, -0.07, 2.64], ["Al", -0.07, 2.74, 2.65], ["Al", 2.71, 2.71, -0.06], ["Al", -0.05, -2.98, 2.73], ["Al", -2.98, -0.05, 2.73], ["Al", -0.13, 2.78, -3.01], ["Al", 2.78, -0.13, -3.01], ["Al", 2.86, -3.04, -0.16], ["Al", -3.04, 2.86, -0.16], ["Al", -2.99, -2.99, -0.05], ["Al", 0.01, -2.99, -3.05], ["Al", -2.99, 0.01, -3.05]]}}}, "notes": {"on all the methods": ["Charges from +2 to −2 were calculated, in a supercell of 64 atoms whose images lie 11.5 Å apart. There, at one mean-value k-point, away from Γ, VASP relaxed 60 defect structures with PBEsol, and then, with r²SCAN, the best at each charge that the defect held. A relaxation stops, often at its first step in the second functional, once it is predicted to gain under 4 meV more in the first or 8 meV in the second (16 after its first step), and that gain is counted. One that runs out of steps may have up to 50 meV left. The size correction (after Kumagai and Oba) uses a static permittivity of 10.5. Of the structures in PBEsol, 16 began from random distortions on the reported site, at charges of +2, +1, 0 and −1. Where PBEsol left other forms near the best there, the lowest few were relaxed in r²SCAN too. Last, four in PBEsol began from the best structure of a nearby charge. That stage found no clearly lower state that is counted. Each of two sites of Al had its own search through the charges. The numbers here are for the site Al1, on which the defect costs least in r²SCAN, to within 0.05 eV, at a charge of 0.", "The levels on the other site are only for information, and are from r²SCAN's energies in the first supercell, counted from HSE06's valence-band top. On Al2 it costs 0.56 eV more in mid-gap, and has (+2/+1) at 0.43 eV; (+1/0) at 0.84 eV.", "Only the nearest neighbours are listed, so longer bonds may be left out.", "An element's sites are numbered in the order in which the structure lists them.", "Every value leaves out spin–orbit coupling, which in r²SCAN narrows the host's gap by 0.13 eV (9%).", "The host was relaxed with its symmetry kept. On a coarser k-mesh that both codes took, VASP's gap with the supercell's PAW files differs from our DFT code's in HSE06 by +0.020 eV (+1.2%), and in DD-RSH-CAM by +0.085 eV (+4.8%). The conduction-band bottom is set by our DFT code's gap, so depths below it from VASP's cells would change by as much against VASP's own.", "DD-RSH-CAM's share of exact exchange comes from the electronic permittivity in r²SCAN, and wasn't made self-consistent. Fitted to the screening in the random-phase approximation on r²SCAN's bands, its inverse range is 1.18 Å⁻¹.", "The search can still miss a lower structure. In 91 settled defects of a random sample, twelve further random starting structures at each charge that they held lowered the least energy at some Fermi level by over 0.1 eV in 11, in r²SCAN's first supercell. The median of those falls was 0.4 eV (17% of the gap), and the largest 1.9 eV. Counting unstable charges too, 27 of 424 states fell by over 0.1 eV. This record's values include no such further random structures.", "To scale any error here, 0.1 eV is 6% of this crystal's gap in HSE06. The tests and other runs of ours that the methods' notes cite mostly used earlier builds of the programs."], "on r²SCAN": ["Aligned by the mean electrostatic potential, HSE06's valence-band top lies 0.25 eV below r²SCAN's, and its conduction-band bottom 0.03 eV above r²SCAN's, whose gap is 1.37 eV with the supercell's settings. Unless it is said below, a deep level stays put while those edges move, so its depth changes by that edge's shift.", "With r²SCAN, VASP also relaxed the states that are stable or nearly so in a larger supercell, of 128 atoms whose images lie 16.2 Å apart, and corrected them likewise. That changed their energies by +0.05 eV at +2, +0.02 eV at +1 and +0.01 eV at 0. In that cell they and the perfect crystal were last relaxed with four k-points in place of one, which by itself changed their energies by up to 0.09 eV. The results include those changes, while the structures and the relaxation that follows a capture are the first cell's. Any other charge takes the change of the nearest one that was repeated. Counting from the valence-band top, the first cell alone gave (+2/+1) at 0.67 eV; (+1/0) at 1.08 eV.", "No negative state was found to be stable in the gap (though the crossing (0/−1) lies only 0.30 eV inside the conduction band).", "At a charge of +2, it has 3 As at 2.39 Å and 1 Sb at 2.54 Å, where Al had 3 As at 2.46 Å and 1 Sb at 2.59 Å. At a charge of +1, with one unpaired electron and 66% of the atoms' spin on two As and one P, it has 3 As at 2.42 to 2.48 Å and 1 Sb at 2.55 Å, where Al had 3 As at 2.46 Å and 1 Sb at 2.59 Å. At a charge of 0, it has 3 As at 2.46 to 2.58 Å and 1 Sb at 2.57 Å, where Al had 3 As at 2.46 Å and 1 Sb at 2.59 Å.", "At a charge of −2 it or the atoms near it can rearrange, but the best such structure that was found misses being stable by 0.64 eV where it comes nearest: it has 3 As at 2.46 to 2.54 Å and 1 Sb at 3.03 Å, where Al had 3 As at 2.46 Å and 1 Sb at 2.59 Å, and lies 0.8 Å off the site.", "These energies put the crystal 20 meV per atom above its competing phases of other formulas, which is within the functional's error, so it is taken as level with them, which narrows the chemical potentials' range or fixes them.", "At a charge of +2 the defect can capture an electron from the conduction-band bottom, which frees 1.01 eV. The atoms then move, by 2.4 amu^½ Å in mass-weighted distance, and give 0.24 eV to phonons, so the emission peaks at 0.77 eV. Of that relaxation, 0.04 eV is the correction for the cell's size, mostly for the ions' polarisation beyond it. The motion and its forces are only those within the cell. By the forces that set off that motion, the phonons' mean energy is 28 meV, and so the Huang–Rhys factor is 8.7. That makes the band 0.19 eV wide at half its height in the cold, and 0.27 eV at 300 K. The two states' parabolas cross 0.62 eV up, which is the classical barrier to capture without light. Any error in HSE06's gap passes into these energies. Stiff modes rule the phonons' mean energy, so the Huang–Rhys factor is a lower bound. In our tests of an earlier version of this method in GaN, emission peaks were 0.15 to 0.9 eV too low, or 4 to 26% of its gap.", "The chemical potentials rest on energies at 0 K in r²SCAN, by our DFT code, of the elements, the host and any competing phases, each relaxed within its symmetry and searched for lower magnetic states in small cells. Those phases were picked from lists of known and predicted crystals by earlier calculations and learned potentials' estimates, so one may have been missed. Unmeasured cells that seem to be only the host with a little of the guest weren't counted."], "on HSE06": ["Our DFT code then relaxed the perfect cell and five of the defect's structures in HSE06, on the same lattice. The perfect cell's atoms moved by up to 0.01 Å, which gained 0.00 eV, and the defect's structures were given the same moves beforehand. The valence-band top and the gap of 1.66 eV are HSE06's by our DFT code for the crystal's own cell, whose atoms were relaxed likewise, but on a k-mesh and with its symmetry kept. That widened the gap by 0.01 eV.", "At each structure's end our DFT code searched for a lower electronic state, with the net spin free. The atoms were held in that search, so it can miss a state that is lower only once they have moved. For the states that count it found none more than 0.03 eV lower.", "With r²SCAN, VASP also relaxed the states that are stable or nearly so in a larger supercell, of 128 atoms whose images lie 16.2 Å apart, and corrected them likewise. That changed their energies by +0.05 eV at +2, +0.02 eV at +1 and +0.01 eV at 0. In that cell they and the perfect crystal were last relaxed with four k-points in place of one, which by itself changed their energies by up to 0.09 eV. HSE06 wasn't run in that cell, and its energies at those charges are given the same changes. Any other charge takes the change of the nearest one that was repeated.", "As the Fermi level rises through the gap, the defect's charge goes from +2 to +1, then 0. (+2/+1) lies 0.70 eV above the valence-band top and 0.96 eV below the conduction-band bottom. (+1/0) lies 1.06 eV above the valence-band top and 0.60 eV below the conduction-band bottom. No negative state was found to be stable in the gap (though the crossing (0/−1) lies only 0.29 eV inside the conduction band).", "Counting from the valence-band top, the study from r²SCAN's energies, in HSE06's gap of 1.65 eV on r²SCAN's structure, has (+2/+1) at 0.64 eV; (+1/0) at 1.06 eV.", "At a charge of +2, it has 3 As at 2.38 Å and 1 Sb at 2.54 Å, where Al had 3 As at 2.46 Å and 1 Sb at 2.58 Å. At a charge of +1, with one unpaired electron and 58% of the atoms' spin on three As and one P, it has 3 As at 2.41 to 2.48 Å and 1 Sb at 2.55 Å, where Al had 3 As at 2.46 Å and 1 Sb at 2.58 Å. At a charge of 0, it has 3 As at 2.45 to 2.57 Å and 1 Sb at 2.55 Å, where Al had 3 As at 2.46 Å and 1 Sb at 2.58 Å.", "At a charge of −2 it can rearrange, but the best such structure that was found misses being stable by 0.54 eV where it comes nearest: it has 3 As at 2.45 to 2.53 Å and 1 Sb at 3.02 Å, where Al had 3 As at 2.46 Å and 1 Sb at 2.58 Å, and lies 0.9 Å off the site.", "The defect's own relaxation in HSE06 gained 0.01 eV at +2, 0.01 eV at +1, 0.01 eV at 0, 0.01 eV at −1 and 0.02 eV at −2.", "At a charge of +2 the defect can capture an electron from the conduction-band bottom, which frees 0.96 eV. The atoms then move, by 2.3 amu^½ Å in mass-weighted distance, and give 0.23 eV to phonons, so the emission peaks at 0.73 eV. Of that relaxation, 0.04 eV is the correction for the cell's size, mostly for the ions' polarisation beyond it. The motion and its forces are only those within the cell. By the forces that set off that motion, the phonons' mean energy is 31 meV, and so the Huang–Rhys factor is 7.5. That makes the band 0.20 eV wide at half its height in the cold, and 0.27 eV at 300 K. The two states' parabolas cross 0.58 eV up, which is the classical barrier to capture without light. Any error in HSE06's gap passes into these energies. Stiff modes rule the phonons' mean energy, so the Huang–Rhys factor is a lower bound. This hybrid's light, as it's calculated here, wasn't checked against measurement."], "on DD-RSH-CAM": ["Our DFT code then relaxed the perfect cell and five of the defect's structures in DD-RSH-CAM, on the same lattice. The perfect cell's atoms moved by up to 0.01 Å, which gained 0.00 eV, and the defect's structures were given the same moves beforehand. The valence-band top and the gap of 1.78 eV are DD-RSH-CAM's by our DFT code for the crystal's own cell, whose atoms were relaxed likewise, but on a k-mesh and with its symmetry kept. That hardly changed the gap. DD-RSH-CAM's share of exact exchange falls from 100% at short range to 12% at long range, which is the inverse of the crystal's electronic permittivity, and is half way between at 0.4 Å.", "At each structure's end our DFT code searched for a lower electronic state, with the net spin free. The atoms were held in that search, so it can miss a state that is lower only once they have moved. For the states that count it found none more than 0.03 eV lower.", "With r²SCAN, VASP also relaxed the states that are stable or nearly so in a larger supercell, of 128 atoms whose images lie 16.2 Å apart, and corrected them likewise. That changed their energies by +0.05 eV at +2, +0.02 eV at +1 and +0.01 eV at 0. In that cell they and the perfect crystal were last relaxed with four k-points in place of one, which by itself changed their energies by up to 0.09 eV. DD-RSH-CAM wasn't run in that cell, and its energies at those charges are given the same changes. Any other charge takes the change of the nearest one that was repeated.", "As the Fermi level rises through the gap, the defect's charge goes from +2 to +1, then 0. (+2/+1) lies 0.75 eV above the valence-band top and 1.03 eV below the conduction-band bottom. (+1/0) lies 1.11 eV above the valence-band top and 0.67 eV below the conduction-band bottom. No negative state was found to be stable in the gap (though the crossing (0/−1) lies only 0.22 eV inside the conduction band).", "Counting from the valence-band top, the study from r²SCAN's energies, in HSE06's gap of 1.7 eV, has (+2/+1) at 0.64 eV; (+1/0) at 1.06 eV. That puts (+2/+1) 1.01 eV and (+1/0) 0.59 eV below HSE06's conduction-band bottom.", "At a charge of +2, it has 3 As at 2.38 Å and 1 Sb at 2.53 Å, where Al had 3 As at 2.46 Å and 1 Sb at 2.58 Å. At a charge of +1, with one unpaired electron and 57% of the atoms' spin on three As and one P, it has 3 As at 2.41 to 2.48 Å and 1 Sb at 2.54 Å, where Al had 3 As at 2.46 Å and 1 Sb at 2.58 Å. At a charge of 0, it has 3 As at 2.44 to 2.56 Å and 1 Sb at 2.55 Å, where Al had 3 As at 2.46 Å and 1 Sb at 2.58 Å.", "At a charge of −2 it can rearrange, but the best such structure that was found misses being stable by 0.43 eV where it comes nearest: it has 3 As at 2.44 to 2.52 Å and 1 Sb at 2.99 Å, where Al had 3 As at 2.46 Å and 1 Sb at 2.58 Å, and lies 0.8 Å off the site.", "The defect's own relaxation in DD-RSH-CAM gained 0.01 eV at +2, 0.01 eV at +1, 0.02 eV at 0, 0.02 eV at −1 and 0.02 eV at −2.", "At a charge of +2 the defect can capture an electron from the conduction-band bottom, which frees 1.03 eV. The atoms then move, by 2.3 amu^½ Å in mass-weighted distance, and give 0.22 eV to phonons, so the emission peaks at 0.81 eV. Of that relaxation, 0.04 eV is the correction for the cell's size, mostly for the ions' polarisation beyond it. The motion and its forces are only those within the cell. By the forces that set off that motion, the phonons' mean energy is 31 meV, and so the Huang–Rhys factor is 7.1. That makes the band 0.19 eV wide at half its height in the cold, and 0.26 eV at 300 K. The two states' parabolas cross 0.75 eV up, which is the classical barrier to capture without light. Any error in DD-RSH-CAM's gap passes into these energies. Stiff modes rule the phonons' mean energy, so the Huang–Rhys factor is a lower bound. This hybrid's light, as it's calculated here, wasn't checked against measurement."]}, "run_times": ["HSE06 single point, with a search for lower states, in our DFT code, 2 runs (64 atoms): 121 to 171 s each on 8 vCPUs (AMD EPYC).", "HSE06 relaxation, with a search for lower states, in our DFT code, 7 runs (64 atoms): 130 to 765 s each on 8 vCPUs (AMD EPYC, Intel Xeon).", "HSE06 band edges of the host in our DFT code (16 atoms): 17 s on 16 vCPUs (AMD EPYC).", "HSE06 relaxation of the host's own cell in our DFT code (16 atoms): 30 s on 8 vCPUs (AMD EPYC).", "HSE06 band edges of the host in our DFT code (16 atoms): 30 s on 8 vCPUs (AMD EPYC).", "DD-RSH-CAM single point, with a search for lower states, in our DFT code, 2 runs (64 atoms): 166 to 241 s each on 8 vCPUs (AMD EPYC).", "DD-RSH-CAM relaxation, with a search for lower states, in our DFT code, 7 runs (64 atoms): 114 to 948 s each on 8 vCPUs (AMD EPYC, Intel Xeon).", "DD-RSH-CAM band edges of the host in our DFT code (16 atoms): 21 s on 16 vCPUs (AMD EPYC).", "DD-RSH-CAM relaxation of the host's own cell in our DFT code (16 atoms): 45 s on 8 vCPUs (AMD EPYC).", "HSE06 single point of a reference in our DFT code, 2 runs (1 to 4 atoms): 9 to 11 s each on 8 vCPUs (AMD EPYC).", "r²SCAN single point, with a search for lower states, in our DFT code, 4 runs (64 atoms): 39 to 323 s each on 8 vCPUs (AMD EPYC, Intel Xeon).", "r²SCAN single point of a reference in our DFT code, 2 runs (1 to 4 atoms): 2 to 3 s each on 8 vCPUs (AMD EPYC).", "G₀W₀ of the host in our DFT code (16 atoms): 87 s on 16 vCPUs (Intel Xeon).", "G₀W₀ of a doped supercell in our DFT code, 2 runs (64 atoms): 97 s each on 16 vCPUs (AMD EPYC)."]}